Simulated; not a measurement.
{"formula": "FrPb(CO3)F", "space_group": "P-6m2", "property": "spin–orbit splittings at the band edges", "method": {"name": "r²SCAN with spin–orbit coupling", "program": "dft", "known_error": "In our tests on 11 semiconductors with no atom heavier than tellurium, r²SCAN's split-off energies were typically 5% under the measured ones (in Carrier and Wei, arXiv:cond-mat/0403409), while its gaps are usually too narrow, and its spin splittings have had only one test against measurement (Sakano et al., arXiv:1205.3005)."}, "notes": ["The bands, and so the gap, were made self-consistent with spin–orbit coupling, with no atom moved.", "The remaining notes are on the crystal's structure and ground state.", "Nearly all the compounds of Fr from which the hull is built are copies of like elements' compounds, so a missing competing phase is likelier than usual.", "The gap in r²SCAN is typically 20 to 30% too narrow, by our tests.", "With spin–orbit coupling a gap in r²SCAN is usually too narrow, so it needn't be nearer the real one than the gap without."], "structure": {"cell": {"a": 5.444, "c": 5.059}, "sites": [["Fr", "1a", 0, 0, 0], ["Pb", "1d", "1/3", "2/3", 0.5], ["C", "1f", "2/3", "1/3", 0.5], ["O", "3k", 0.8033, 0.1967, 0.5], ["F", "1c", "1/3", "2/3", 0]], "relaxed_in": "r²SCAN", "starting_structure": "a guess, made by putting other elements into another crystal's structure, with its cell estimated from like compounds, by learned potentials and a fit to DFT's volumes"}, "values": {"r²SCAN_gap_without_the_coupling_eV": 3.87, "r²SCAN_gap_with_the_coupling_eV": 3.32, "valence_top_at": "H", "conduction_bottom_at": "H", "valence_spin_splitting_meV": 11, "conduction_spin_splitting_meV": 320}, "ground_state": {"method": "r²SCAN", "program": "dft", "energy_above_hull_meV_per_atom": 0, "magnetic_order": "none"}, "notes_on_the_results": {"notes": ["Without the coupling, neither edge is a threefold level that lies clear of the other bands, so no split-off energy is given.", "Spins at the valence edge: the band's two branches lie 11 meV apart, with their spins along [0 0 1]. The edge is a valley away from the k-points at which time reversal makes them meet, so it has no linear coefficient.", "Spins at the conduction edge: the band's two branches lie 317 meV apart, with their spins along [0 0 1]. The edge is a valley away from the k-points at which time reversal makes them meet, so it has no linear coefficient. Of such points the band comes nearest to the edge at L, 145 meV higher, near which its branches part by 2αk, with α of 0.63 eV Å across [2 1 0] and next to nothing along it."]}, "run_times": {"this_property": ["r²SCAN+SOC single point with band energies (7 atoms, 5×5×5 k-mesh, with a search for the band edges over many further k-points): 41 s on 16 vCPUs (Intel Xeon)."]}}